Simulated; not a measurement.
{"step": "star-C4* → CCC* + C*", "abbreviations": {"star-C4": "three bare carbon atoms around a fourth, C4"}, "face": "CsCl-type RuSi(110)", "about": "Part of a survey of atoms and small clusters of C, B, Si and P, some with N or O, which a precursor or co-reactant might leave in the thermal atomic layer deposition of RuSi on itself. The slab was cut from the crystal at rev-vdW-DF2's lattice (a = 2.931 Å), and is 6.3 Å thick, with its lowest 50% of atoms held and Ru and Si outermost. In rev-vdW-DF2 it had the lowest surface energy of 8 endings of 5 low-index faces that aren't polar, each in its smallest cell, at chemical potentials midway between those of the film's equilibria with its two neighbouring solids. In rev-vdW-DF2's tests of this slab with Cl, CO and an adatom, a finer k-mesh than the energies' moved an energy of adsorption by up to 0.03 eV (1.5%), a wider cell (where the site was the same) by 0.02 eV (1.1%), and more held layers by 0.04 eV (2.2%), where the percentages are of those energies' mean size. The film is taken to be this form of the crystal, though it may grow in another, or be amorphous.", "method": "Plane-wave PAW DFT in our DFT code. rev-vdW-DF2 made the structures and vibrations, from starts that learned potentials proposed, and r²SCAN+rVV10, optB88-vdW and RPBE are single points on those structures. optB88-vdW is close kin to rev-vdW-DF2, so their agreement shows little, and RPBE has no dispersion, so it binds large fragments too weakly. A star marks what is adsorbed. Each fragment is alone in its cell on a clean face, where a film that grows is crowded and rough. Energies are electronic, with no zero-point energy unless they say so. The slab is Ru32Si32, with its lowest 32 atoms held, in a cell of 0.97 nm² by 20 Å, with a dipole correction. Its k-mesh is 2×2 shifted for structures and 3×3 for energies, which are extrapolated from a Gaussian smearing of 0.2 eV. Each energy had a search for lower electronic states. rev-vdW-DF2's also tested for a magnet, and the other methods have spin only where it found one. Wavenumbers are with the slab held still, so by the reduced mass the stretch of a bond to one of its atoms is too low, by up to about half where that atom is much the lighter. Reactants and products are each at their lowest found, and apart, from runs that aren't among those timed here. Atoms count as bonded within 1.22 times the sum of their covalent radii plus 0.1 Å, and hollows of different stacking aren't told apart.", "search": "The learned potential PET-MAD began 18 scans and 40 guesses with the bonds half made, and refined the lowest, which it also tried at 24 other places. Another learned potential climbed from 32 copies of the lowest tops. DFT tried 2 of the lowest paths, and a lower one may exist. Moves between sites and conformers are taken to be faster than the step. One calculator jumped between all these structures, which is the likely cause of any warning on its trajectory's energy.", "known_errors": ["Against 15 barriers of small molecules on Ru, Rh, Ir and NiAl, derived from measurements (three are those of functionals that match molecular beams, one of them RPBE), the mean absolute error was 0.41 eV (46% of the mean size) in rev-vdW-DF2, 0.50 (55%) in r²SCAN+rVV10, 0.35 (39%) in optB88-vdW and 0.16 (18%) in RPBE. On average rev-vdW-DF2 put the 7 from the gas 0.56 eV (77%) too low, the 5 splittings on the surface 0.29 eV (31%) too low and the 3 recombinations 0.28 eV (22%) too high. In rev-vdW-DF2, 29 differences between them of over 0.2 eV (0.87 on average) were 58% off, and 86% had the right sign. So rev-vdW-DF2 missed our pass mark (0.2 eV and 25%, with differences under 50% off and 85% right in sign). RPBE met it. Trends between faces are barely tested. No measured case had a halogen, a precursor or a large ligand, or was on Mo or a silicide.", "No measured case had B, Si, P, a bare cluster or a C–C scission, and the error in an energy of formation grows with each atom.", "A random 162 steps were searched again on PET-MAD alone, about three times as hard and from another seed. In rev-vdW-DF2 its top was over 0.1 eV lower (about 14% of a typical barrier) in 24, and that much higher in 11. Only 10 of the lower ones were converged saddles that lead to the products, and those were at most 0.5 eV lower.", "As a test of the program alone, VASP made r²SCAN+rVV10 single points on the same structures for 1099 steps of smaller fragments without spin. Its barriers differed from our DFT code's by a mean 0.004 eV (0.6% of their mean size), and by at most 0.03."], "outcome": "The top is a saddle that was converged on DFT's forces, with a negative curvature along its mode. DFT relaxations from its two sides gave the structures before and after it. Those could stop at 0.05 eV/Å, so either may be a shelf and no true minimum.", "top_above_the_reactants_eV": {"rev-vdW-DF2": 1.22, "r²SCAN+rVV10": 1.2, "optB88-vdW": 1.22, "RPBE": 1.26, "range": "0.06 eV, 5% of their mean size (0.02 eV without RPBE)"}, "reaction_energy_eV": {"rev-vdW-DF2": -0.11, "r²SCAN+rVV10": -0.39, "optB88-vdW": 0.04, "RPBE": 0.12, "range": "0.51 eV, 309% of their mean size (0.43 eV without RPBE)", "signs": "differ"}, "rates": {"about": "By transition-state theory, at kT/h over the highest in free energy of the top and the two sides, with no tunnelling, diffusion or count of equivalent paths. Where two fragments meet, a constant is per site, and is to be multiplied by both coverages. The adsorbate's atoms vibrate harmonically on a rigid slab, with imaginary modes and those under 50 cm⁻¹ raised to that, which understates the entropy of what is loosely bound.", "°C": [200, 300, 400], "forward": {"rev-vdW-DF2_zero_point_change_to_the_top_eV": -0.08, "rev-vdW-DF2_prefactor_over_the_top_at_300_°C_per_s": "1.8e+13", "log10_rate_constant_per_s": {"rev-vdW-DF2": [1.0, 3.2, 4.8], "r²SCAN+rVV10": [1.2, 3.4, 4.9], "optB88-vdW": [1.0, 3.2, 4.8], "RPBE": [0.5, 2.8, 4.5], "range": [0.7, 0.6, 0.4], "range_without_RPBE": [0.2, 0.2, 0.1]}}, "backward": {"rev-vdW-DF2_zero_point_change_to_the_top_eV": -0.03, "rev-vdW-DF2_prefactor_over_the_top_at_300_°C_per_s": "5.5e+12", "log10_rate_constant_per_s": {"rev-vdW-DF2": [-1.1, 1.3, 3.1], "r²SCAN+rVV10": [-3.9, -0.9, 1.1], "optB88-vdW": [0.5, 2.6, 4.2], "RPBE": [0.9, 3.0, 4.4], "range": [4.8, 3.9, 3.3], "range_without_RPBE": [4.4, 3.5, 3.1]}}}, "in_rev-vdW-DF2": {"apart": {"star-C4*": "C to 2 Ru and 1 Si (×2); C to 1 Ru; C to 1 Ru and 2 Si", "C*": "C to 3 Ru and 2 Si", "CCC*": "C to 2 Ru and 1 Si (×2); C to 1 Ru"}, "along_the_path": {"before": {"eV_against_the_top_on_the_structures_mesh": -1.25, "parting_C2–C4_Å": 1.47, "bonded": "C to 2 Ru and 1 Si (×2); C to 1 Ru; C to 1 Ru and 2 Si"}, "top": {"eV_against_the_top_on_the_structures_mesh": 0.0, "parting_C2–C4_Å": 2.22, "bonded": "C to 2 Ru and 1 Si (×2); C to 1 Ru; C to 1 Ru and 2 Si"}, "after": {"eV_against_the_top_on_the_structures_mesh": -0.79, "parting_C2–C4_Å": 3.37, "bonded": "C to 2 Ru and 1 Si (×2); C to 1 Ru; C to 3 Ru and 2 Si"}}, "at_the_top": {"bonds_to_the_slab_Å": {"C1–Si(s)": [1.89], "C1–Ru(s)": [2.13, 2.17], "C2–Ru(s)": [2.09], "C3–Si(s)": [1.89], "C3–Ru(s)": [2.13, 2.17], "C4–Si(s)": [1.83, 1.83], "C4–Ru(s)": [2.21]}, "own_bonds_Å": {"C1–C2": 1.4, "C2–C3": 1.4}, "bader_charge_e": -3.6, "bader_charges_e": {"C1": -0.9, "C2": -0.12, "C3": -0.9, "C4": -1.68}, "work_function_eV": {"clean": 5.14, "with_it": 5.37}, "d_band_centre_of_the_bonded_atoms_when_clean_eV": -1.33, "largest_move_of_a_slab_atom_Å": 0.58, "wavenumbers_cm-1": "416i 337 350 439 441 455 558 573 598 793 1026 1248", "structure_Å": "C1 0.00 0.00 1.07; C2 -0.45 -1.22 1.60; C3 -1.45 -2.05 1.07; C4 1.35 -2.49 1.29; Si(s) -1.15 1.07 0.02; Ru(s) 1.64 0.79 -0.04; Ru(s) 0.15 -1.64 -0.35; Si(s) -2.84 -1.32 0.02; Ru(s) -1.65 -3.85 -0.04; Si(s) 2.60 -1.38 0.55; Si(s) 0.72 -4.04 0.55"}}, "run_times": ["a search for a fragment's poses with the learned potential PET-MAD (68 atoms): 289 s on 16 vCPUs (AMD EPYC).", "a search for a step's saddles with the learned potential PET-MAD (68 atoms): 665 s on 16 vCPUs (Intel Xeon).", "rev-vdW-DF2 search for a saddle and its ends in our DFT code, with the learned potential PET-MAD choosing the steps (68 atoms): 593 s on 16 vCPUs (Intel Xeon).", "rev-vdW-DF2 relaxation of a slab in our DFT code (64 atoms): 22 s on 16 vCPUs (AMD EPYC).", "rev-vdW-DF2 single point on a slab in our DFT code, with a search for lower electronic states, 3 runs (64 to 68 atoms): 17 to 189 s each on 16 vCPUs (AMD EPYC).", "r²SCAN+rVV10 single point on a slab in our DFT code, with a search for lower electronic states, 2 runs (64 to 68 atoms): 70 to 117 s each on 16 vCPUs (AMD EPYC, Intel Xeon).", "optB88-vdW single point on a slab in our DFT code, with a search for lower electronic states, 2 runs (64 to 68 atoms): 28 to 59 s each on 16 vCPUs (AMD EPYC, Intel Xeon).", "RPBE single point on a slab in our DFT code, with a search for lower electronic states, 2 runs (64 to 68 atoms): 24 to 34 s each on 16 vCPUs (AMD EPYC, Intel Xeon).", "searches for saddles and their ends with a learned potential, and not DFT (68 atoms): 12 s on one shared H100.", "rev-vdW-DF2 force constants of an adsorbate by finite differences in our DFT code (68 atoms): 214 s on 16 vCPUs (AMD EPYC)."]}